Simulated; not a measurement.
{"formula": "CaSc", "space_group": "P4/nmm", "property": "Bader charges", "method": {"name": "r²SCAN, with Bader's analysis of the density", "program": "our DFT code", "known_error": "In our tests on over 100 crystals, our DFT code's and VASP's mean charges of an element differed by 0.01 e in the median, and by about 0.3 e at most, in perchlorates, where our DFT code's match a calculation with all the electrons."}, "notes": ["A Bader charge is not an oxidation state: in a salt it's usually smaller, and in an alloy it also counts how the atoms share the space.", "Our own script averages the atoms' charges, and gives any maximum of the density on a bond between two like atoms of a non-metal or metalloid to those atoms.", "Electrons between the atoms, as in an electride, count as an atom's unless the density has a maximum there.", "The remaining notes are on the crystal's structure and ground state.", "r²SCAN can give a metal moments that are too large, or that the real one lacks, and can choose the wrong order."], "structure": {"origin_choice": 2, "cell": {"a": 3.701, "c": 9.6}, "sites": [["Ca", "2c", 0.25, 0.25, 0.1568], ["Sc", "2c", 0.25, 0.25, 0.5896]], "relaxed_in": "r²SCAN", "starting_structure": "a calculated one from the Alexandria database"}, "values": {"mean_charges_e": {"Ca": 0.97, "Sc": -0.6}, "mean_basin_volumes_Å3": {"Ca": 22.5, "Sc": 39.7}, "electrons_outside_the_atoms_per_formula_unit": 0.37}, "ground_state": {"method": "r²SCAN", "program": "our DFT code", "energy_above_hull_meV_per_atom": 132, "magnetic_order": "ferromagnetic"}, "notes_on_the_results": {"notes": ["The density has maxima away from the nuclei, whose 0.37 electrons per formula unit belong to no atom.", "The basins leave out 5% of the cell, where the density is under 0.001 electrons per bohr³ or belongs to no atom."]}, "run_times": {"this_property": ["Our DFT code, r²SCAN single point with Bader charges (4 atoms, 1,600 k-points, spin-polarised): 2.7 min on 4 vCPUs (Intel Xeon)."]}}